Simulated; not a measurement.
{"formula": "MgFe2(PO4)2(OH)2·8H2O", "space_group": "P-1", "property": "magnetic ordering temperature, exchange couplings and magnons", "method": {"name": "r²SCAN+U (U = 2.5 eV on Fe) fit to collinear orders' energies, with a classical Monte Carlo", "program": "The DFT code and UppASD 6.0.2", "known_error": "On oxides and fluorides with a U it was mostly too low, and came within a quarter of the measured ordering temperature for 7 of 9 in our first test but only 1 of 11 in a second, where it gave 0.1 to 2 times the measured one, and it was far too high for a ferromagnetic iodide."}, "notes": ["The couplings are from the energies of collinear orders, with the relaxed crystal held. 17 runs were made, in cells of up to 82 atoms. The k-meshes have 16 to 30 points.", "The Curie–Weiss temperature is much rougher than an ordering temperature, and can have the wrong sign where couplings compete.", "A coupling's neighbours are the number of such pairs that an atom of its first site has, on average.", "With the same couplings, quantum spins S would have mean-field and Curie–Weiss temperatures (S + 1)/S times as large as these classical ones.", "With a U the couplings and magnons may still be too strong. Classical spins order too low, which can hide that in the temperature.", "An element's sites are numbered as they come in the structure.", "The remaining notes are on the crystal's structure and ground state.", "In our tests on oxides, the gap in r²SCAN with a U missed measured ones by 0.5 eV on average, and was about as often too wide as too narrow.", "r²SCAN+U can choose the wrong magnetic order, or give one to a crystal that really has none."], "caution": "Some of these results are doubtful; see the notes after them.", "values": {"neel_temperature_K": 43, "mean_field_temperature_K": 220, "curie_weiss_temperature_K": -235, "model_keeps_the_order": true, "magnon_bandwidth_meV": 24, "fastest_magnon_speed_km_per_s": 12, "mean_spins_with_what_they_induce_μB": {"Fe1": 5.0, "Fe2": 5.0}, "chief_couplings": [{"pair": "Fe1–Fe2", "distance_Å": 3.61, "neighbours": 2, "spins": "opposed", "J_meV": -27.5}, {"pair": "Fe1–Fe2", "distance_Å": 5.25, "neighbours": 2, "spins": "parallel", "J_meV": -0.6}, {"pair": "Fe1–Fe1", "distance_Å": 5.36, "neighbours": 2, "spins": "opposed", "J_meV": -3.3}, {"pair": "Fe1–Fe1", "distance_Å": 7.22, "neighbours": 2, "spins": "parallel", "J_meV": -0.44}, {"pair": "Fe1–Fe1", "distance_Å": 7.24, "neighbours": 2, "spins": "opposed", "J_meV": -0.07}, {"pair": "Fe2–Fe2", "distance_Å": 5.36, "neighbours": 2, "spins": "opposed", "J_meV": -0.6}, {"pair": "Fe2–Fe2", "distance_Å": 7.22, "neighbours": 2, "spins": "parallel", "J_meV": -0.37}]}, "structure": {"cell": {"a": 5.361, "b": 7.236, "c": 10.196, "alpha": 73.61, "beta": 78.71, "gamma": 68.05}, "sites": [["Mg", "1a", 0, 0, 0], ["Fe", "1f", 0.5, 0, 0.5], ["Fe", "1g", 0, 0.5, 0.5], ["H", "2i", 0.0861, 0.5972, 0.0919], ["H", "2i", 0.0859, 0.3102, 0.3137], ["H", "2i", 0.179, 0.5072, 0.7315], ["H", "2i", 0.2212, 0.6173, 0.9416], ["H", "2i", 0.3586, 0.9603, 0.7971], ["H", "2i", 0.4233, 0.6491, 0.1859], ["H", "2i", 0.4745, 0.9856, 0.1196], ["H", "2i", 0.4774, 0.4276, 0.2749], ["H", "2i", 0.4848, 0.6735, 0.4833], ["P", "2i", 0.0911, 0.93, 0.327], ["O", "2i", 0.0001, 0.5386, 0.6994], ["O", "2i", 0.077, 0.6902, 0.0022], ["O", "2i", 0.1675, 0.7163, 0.4263], ["O", "2i", 0.1829, 0.9059, 0.1786], ["O", "2i", 0.216, 0.9564, 0.657], ["O", "2i", 0.241, 0.0541, 0.3611], ["O", "2i", 0.3668, 0.2988, 0.4922], ["O", "2i", 0.3669, 0.9747, 0.8885], ["O", "2i", 0.4415, 0.4895, 0.8003]], "relaxed_in": "r²SCAN+U (U = 2.5 eV on Fe)", "starting_structure": "a measured one from the Crystallography Open Database"}, "ground_state": {"method": "r²SCAN+U", "program": "dft", "energy_above_hull_meV_per_atom": 0, "magnetic_order": "antiferromagnetic"}, "notes_on_the_results": {"notes": ["They are fitted to E = −Σ J e·e over pairs of unit vectors, so a positive J favours parallel spins. There are 8 couplings, out to 10.0 Å, which take in those of longer bonds. Of the couplings, 1 is too small to tell from none, and taken as none. The fit has no separate term for 2 bonds within that reach. The fit misses the energies by 0.02 meV per spin, where those energies span 59 meV per spin.", "All of one atom's couplings add up to: Fe1 +59.6, Fe2 +54.2 meV. In such a sum each counts as positive where it favours this order. In the model, parallel spins lie 59 meV per spin above this order, with the structure held.", "In the model this order is stable against every small turn, so no spiral, canting or other order lies lower.", "In one direction its order has next to no stiffness, since its layers or chains are hardly coupled or since couplings cancel, and a lone layer or chain of such spins never quite orders. So the Monte Carlo's figure is only an estimate: the temperature at which the order spreads across the finite sample that was simulated, or across one of its layers. Whether and where the real crystal orders would depend on its anisotropy and on quantum fluctuations, which are left out.", "The magnons are from linear spin-wave theory without anisotropy. The long waves' speed in the slowest direction couldn't be settled."]}, "run_times": {"this_property": ["r²SCAN+U single point, 17 runs (spin-polarised): from 12 s (41 atoms, 30 k-points) to 32 s (82 atoms, 18 k-points) on 16 vCPUs (AMD EPYC), summing to 5.7 min.", "UppASD, classical Heisenberg Monte Carlo temperature scan with the model's ground state and spin waves (4 spins and 18 couplings per cell, supercells of some thousands of spins): 16 s on 16 vCPUs (Intel Xeon).", "Together these used 95 vCPU-minutes."]}}